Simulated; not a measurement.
{"formula": "CuC10N3H9Cl2", "space_group": "C2", "property": "band gap", "method": {"name": "HSE06, without phonons or spin–orbit coupling", "program": "dft", "known_error": "In our tests on 44 magnetic insulators of 3d metals, HSE06 missed the measured gap, mostly an edge of absorption, by 0.7 eV on average, and was usually too wide."}, "notes": ["The least direct gap is taken within one spin.", "HSE06's band edges were sought on its k-mesh, at points where the ground state's bands lie at or near their edges, and where its own levels pointed to a narrower gap. So a place that symmetry doesn't fix is usually taken from those bands, and is only rough.", "Coordinates of k are in the reciprocal axes of the conventional cell.", "The remaining notes are on the crystal's structure and ground state.", "r²SCAN binds monovalent Cu in halides too weakly against divalent Cu and the metal, by 0.3 to 0.5 eV for each Cu atom in our tests against measurement. So it makes the real CuCl, CuBr and CuI unstable, and halides with less Cu too stable.", "r²SCAN+rVV10 can choose the wrong magnetic order, or give one to a crystal that really has none."], "caution": "The crystal's structure or ground state is in some doubt; see the notes after the results.", "structure": {"cell": {"a": 14.042, "b": 7.662, "c": 4.98, "beta": 94.01}, "sites": [["Cu", "2a", 0, 0.0024, 0], ["C", "4c", 0.0589, 0.6546, 0.2012], ["C", "4c", 0.1048, 0.541, 0.39], ["C", "4c", 0.1292, 0.893, 0.423], ["C", "4c", 0.1633, 0.6093, 0.5971], ["C", "4c", 0.1759, 0.7895, 0.6155], ["N", "2a", 0, 0.5821, 0], ["N", "4c", 0.0715, 0.8283, 0.2184], ["H", "2a", 0, 0.449, 0], ["H", "4c", 0.0926, 0.4019, 0.3704], ["H", "4c", 0.1358, 0.0336, 0.4285], ["H", "4c", 0.1978, 0.523, 0.7462], ["H", "4c", 0.2205, 0.8487, 0.7763], ["Cl", "4c", 0.1169, 0.1944, 0.9356]], "relaxed_in": "r²SCAN+rVV10", "starting_structure": "a measured one from the Crystallography Open Database"}, "values": {"band_gap_eV": 2.35, "gap_type": "indirect", "valence_top_at": "near k = (0.62, 0, 0.29)", "conduction_bottom_at": "zone-boundary point k = (1, 0, −0.5)", "least_direct_gap_eV": 2.4, "least_direct_gap_at": "near k = (0.62, 0, 0.29)", "sizes_of_the_largest_moments_within_atomic_spheres_μB": {"Cu": 0.69}}, "ground_state": {"method": "r²SCAN+rVV10", "program": "dft", "energy_above_hull_meV_per_atom": 228, "band_gap_eV": 0.99, "magnetic_order": "ferromagnetic", "kind_of_order_is_decided_in_this_method": false}, "notes_on_the_results": {"notes": ["Both edges belong to the minority spin.", "The remaining notes are on the crystal's structure and ground state.", "Its volume ends 6% smaller than in the measured structure from which it began. The calculation leaves out thermal and zero-point expansion.", "The magnetic order is undecided, since the lowest states are too close to rank with confidence.", "The gap depends on the order: in r²SCAN+rVV10 and on the same k-points, another state, with opposed spins and no net moment, has a gap that is 0.06 eV wider."]}, "run_times": {"this_property": ["HSE06 single point with band energies (25 atoms, 30 k-points, bands at 7 k-points, spin-polarised): 47 s on 16 vCPUs (AMD EPYC)."]}}